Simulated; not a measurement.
{"formula": "V2Pd9Bi", "space_group": "P4/mmm", "property": "magnetic moments under pressure", "method": {"name": "r²SCAN, from cells of slightly less and more volume with the shape and atoms relaxed, at 0 K", "program": "dft", "known_error": "In our tests of r²SCAN on three strongly magnetic metals, the net moment's fall with pressure was within 12% of the measured one in two of them, but three times too small in YFe₂, and in 29 crystals whose d ln m/d ln V was 1 or more, another meta-GGA found no magnetic order in half, and typically differed by a factor of two in the rest."}, "notes": ["The values leave out spin–orbit coupling.", "The remaining notes are on the crystal's structure and ground state.", "r²SCAN can give a metal moments that are too large, or that the real one lacks, and can choose the wrong order."], "structure": {"cell": {"a": 3.961, "c": 11.866}, "sites": [["V", "2g", 0, 0, 0.3401], ["Pd", "1c", 0.5, 0.5, 0], ["Pd", "2e", 0, 0.5, 0.5], ["Pd", "2h", 0.5, 0.5, 0.3395], ["Pd", "4i", 0, 0.5, 0.1809], ["Bi", "1a", 0, 0, 0]], "relaxed_in": "r²SCAN", "starting_structure": "a calculated one from the Alexandria database"}, "values": {"log_moment_slope_with_log_volume": 0.99, "hydrostatic_bulk_modulus_GPa": 162}, "ground_state": {"method": "r²SCAN", "program": "dft", "energy_above_hull_meV_per_atom": 12, "magnetic_order": "antiferromagnetic"}, "notes_on_the_results": {"notes": ["With 2% less and more volume (steps of 0.02 in ln V), and the shape and atoms relaxed, in the same magnetic order, the pressure changes by +3.42 and −3.07 GPa, which is a bulk modulus of 162 GPa. Each 1% of volume changes a by 0.32% and c by 0.36%.", "The integral of the spin density's size, which is 0.39 μB per atom, changes by −2.03% when squeezed and by +1.95% when stretched, so d ln m/d ln V is 0.99."]}, "run_times": {"this_property": ["r²SCAN relaxation in a fixed cell, 7 runs (24 atoms, 243 k-points, spin-polarised): from 33 s (1 step) to 2.7 min (5 steps) on 16 vCPUs, summing to 9.0 min."]}}